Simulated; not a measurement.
{"material": "amorphous SiO₂/largely crystalline HfO₂ with an oxide layer of 75% Sr and 25% Te", "family": "dipole layers between amorphous silica and largely crystalline hafnia", "design": {"dopant": "Te", "codopant": "Sr", "share": 75}, "added_cations_1e14_per_cm2": {"Sr": 5.44, "Te": 1.81}, "method": "Learned potentials made this structure. NEP89 quenched the two films, and PET-MAD relaxed them, and then, with every mass set to 25 u, melted the middle of the stack at 5000 K, held it at 3200 K for 4.5 ps, cooled it to 1400 K in 9 ps and then to 100 K, and relaxed it. r²SCAN at 500 eV (PAW, Γ point, dipole correction) then relaxed it for up to 12 steps, towards 0.12 eV/Å. Atoms tagged 0 stayed where the potentials put them, and those tagged 2 moved as one body. The undoped stacks' and crystalline oxides' values were calculated beforehand in the DFT code, with the same PAW files. A threshold shift is the vacuum step of a blank, which is the same stack with a layer of HfO₂, less this stack's.", "check_against_measurements": "This method missed its check: for six elements, differences between mean shifts were 0.32 V off, where 0.25 was allowed and predicting no change gives 0.44. That supports a large change's direction, and not its size. The other quantities are unchecked. Measured with Sr alone, in other stacks: the most negative of five caps of unknown dose (Kirsch et al., Applied Physics Letters, 2008), whose shifts were 0.25 to 0.6 V in size (Sivasubramani et al., VLSI Symposium 2007). No measured shift was compared for Te.", "limits": "There is no silicon channel, gate metal or fixed charge, and the layer was put at the interface by hand. The potentials have no explicit long-range electrostatics. PET-MAD's energies favour large dipoles more than r²SCAN's do, so it probably exaggerates differences between layers. The slab's free faces can set its gap. The melt's height is fixed by an assumed volume for each oxide, which the added thickness mostly repeats.", "note": "This is one small glass. Its step scatters from glass to glass by 0.6 to 1.2 V, depending on the layer, so only the mean of many is a prediction. A state's shares are as the DFT code divides it among the atoms, and another division would give other shares.", "zero_of_the_shifts": "The blank only adds HfO₂ to HfO₂, which should shift nothing, yet its vacuum step lies 0.26 ± 0.05 V from that of the stack with no layer, for an unknown cause. So the zero of these shifts is unsure by about that much, and those from the blank were mostly more negative than the measured ones.", "threshold_shift_of_all_cells_V": {"mean": -1.175, "standard_error": 0.09, "cells": 128, "mean_from_the_stack_with_no_layer": -0.911}, "r2SCAN": {"vacuum_step_hafnia_less_silica_eV": -1.361, "slab_gap_eV": 3.237, "highest_filled_state_shares": {"O": 0.94, "Si": 0.0, "Hf": 0.06, "Sr": 0.0, "Te": 0.0}, "lowest_empty_state_shares": {"O": 0.47, "Si": 0.0, "Hf": 0.09, "Sr": 0.01, "Te": 0.42}, "threshold_shift_V": 0.258, "largest_force_left_eV_per_angstrom": 0.417, "dopants": {"Sr": {"effective_coordination_number": 5.72, "oxygen_bond_angstrom": 2.547, "share_of_its_oxygens_on_Si": 0.54, "share_of_its_oxygens_on_Hf": 0.5}, "Te": {"effective_coordination_number": 3.02, "oxygen_bond_angstrom": 1.935, "share_of_its_oxygens_on_Si": 0.33, "share_of_its_oxygens_on_Hf": 0.67}}, "Si_O_Si_bridges": 44, "oxygens_on_one_Si": 10, "O_O_bonds": 0}, "structure_from_the_learned_potentials": {"cell_angstrom": [10.5, 10.5, 29.0], "elements": "O Si O Si O O Si Si O Si O Si O O O O Si O O O O Si Si O O O Si O O O O O Si O O O O Si O O O O Si O O Si Si Si O O O Si O O Si O O O O O O Si Si O O O O O Si Si Si Si O O O O O Hf O Hf O Hf O O O O Hf O O O Hf O O O Hf Hf O O O O O Hf O O O Hf O O O O O Hf Hf Hf Hf Hf Hf O O Hf O O O O Hf Hf O Hf O O Hf O Hf O O O O Hf Hf Hf O O O O O Sr Sr Sr O Sr Sr Sr Te O O Te O O O O O O", "tags": "110001111000001110101000011001101010100010010100000011001001111111111100121211121111221212211211111221221222122112122122212212122222111122121211111111111111111111", "positions_angstrom": [[1.967, 9.847, 12.594], [7.116, 4.08, 10.569], [5.775, 4.204, 5.379], [0.482, 7.724, 6.023], [7.397, 4.171, 7.389], [3.049, 3.579, 9.701], [6.971, 10.295, 11.303], [3.882, 9.931, 12.337], [10.4, 5.59, 17.989], [7.151, 4.893, 5.942], [1.87, 5.605, 8.258], [2.647, 4.184, 8.268], [4.549, 8.046, 6.28], [10.038, 4.964, 7.254], [6.986, 2.829, 9.514], [6.038, 5.22, 10.217], [6.167, 6.777, 9.725], [0.224, 9.252, 5.478], [7.65, 7.581, 9.473], [6.677, 8.81, 7.393], [6.831, 3.756, 12.155], [1.114, 0.074, 5.931], [10.056, 5.0, 5.623], [2.691, 8.866, 8.184], [0.391, 0.531, 7.299], [9.767, 3.044, 11.513], [2.377, 3.214, 11.116], [0.072, 7.45, 7.598], [1.223, 1.496, 5.15], [10.409, 5.835, 9.826], [10.254, 0.504, 12.044], [8.544, 4.627, 5.118], [2.468, 8.895, 9.813], [0.797, 4.043, 5.142], [5.555, 10.422, 12.097], [3.434, 2.932, 5.434], [6.809, 10.163, 9.671], [5.918, 7.465, 6.912], [4.088, 4.281, 7.533], [10.306, 6.548, 5.14], [3.628, 0.827, 13.3], [8.363, 1.619, 7.484], [0.286, 5.98, 8.279], [8.514, 4.827, 10.538], [2.669, 10.062, 5.984], [9.512, 6.246, 13.836], [9.507, 0.617, 8.107], [7.537, 9.067, 8.739], [5.611, 6.534, 8.204], [2.092, 7.518, 5.971], [8.942, 9.605, 8.211], [4.738, 3.371, 6.337], [7.873, 9.113, 11.852], [9.694, 1.232, 9.606], [7.131, 2.637, 7.874], [1.788, 3.089, 7.396], [7.976, 5.631, 13.904], [5.706, 2.26, 7.107], [6.842, 6.506, 5.975], [6.342, 3.645, 14.706], [3.59, 9.746, 10.7], [9.314, 1.555, 11.153], [6.68, 4.682, 13.528], [5.371, 7.574, 10.828], [3.583, 3.493, 12.207], [2.09, 7.521, 10.495], [1.283, 4.356, 11.318], [1.116, 9.871, 10.081], [1.266, 0.245, 11.454], [10.095, 4.666, 11.106], [1.808, 2.898, 5.758], [3.081, 8.616, 6.618], [2.09, 0.08, 16.135], [1.986, 8.977, 23.878], [10.37, 5.829, 15.156], [5.486, 8.975, 23.873], [3.632, 8.7, 17.69], [0.066, 6.607, 19.802], [9.214, 0.011, 20.172], [3.737, 2.578, 23.44], [3.81, 2.856, 14.808], [3.726, 1.673, 19.871], [7.528, 5.204, 18.24], [3.106, 3.112, 17.362], [3.739, 4.047, 22.049], [7.238, 4.046, 22.058], [7.247, 6.662, 19.754], [1.995, 6.534, 23.822], [10.221, 8.582, 16.824], [0.236, 4.05, 22.061], [7.236, 2.573, 23.444], [1.274, 7.988, 18.902], [4.91, 10.5, 16.057], [8.986, 6.533, 23.829], [1.928, 9.83, 18.256], [10.426, 1.669, 19.809], [2.043, 7.86, 15.29], [7.794, 1.205, 11.552], [2.067, 0.04, 20.139], [1.99, 3.726, 23.869], [7.24, 1.321, 21.858], [3.861, 8.738, 15.508], [3.745, 6.575, 21.863], [0.229, 1.324, 21.863], [1.879, 2.654, 19.761], [5.489, 5.164, 22.346], [0.234, 9.296, 22.064], [7.239, 6.574, 21.867], [5.185, 7.416, 15.691], [3.735, 9.295, 22.057], [8.984, 3.725, 23.877], [1.681, 4.144, 18.334], [3.494, 1.422, 16.261], [3.738, 7.826, 23.45], [9.118, 9.567, 18.357], [0.236, 7.829, 23.457], [8.986, 5.166, 22.353], [1.752, 5.368, 20.049], [5.488, 1.282, 23.81], [7.237, 7.826, 23.454], [3.735, 1.32, 21.858], [3.663, 0.656, 18.165], [7.239, 9.293, 22.059], [5.488, 6.531, 23.823], [0.853, 6.909, 16.545], [0.235, 2.578, 23.448], [10.432, 3.107, 17.967], [5.487, 10.409, 22.34], [0.238, 6.576, 21.872], [8.984, 8.977, 23.882], [1.985, 10.413, 22.346], [5.484, 3.723, 23.87], [5.442, 9.75, 18.279], [4.142, 8.706, 13.401], [5.188, 0.003, 20.103], [5.833, 5.242, 20.211], [1.985, 1.286, 23.814], [8.985, 10.413, 22.347], [7.124, 3.509, 19.733], [1.99, 5.166, 22.347], [5.423, 5.679, 13.377], [8.983, 1.282, 23.82], [2.446, 5.766, 17.283], [5.908, 7.932, 19.063], [8.906, 2.779, 20.238], [6.53, 7.901, 13.439], [4.535, 5.061, 15.869], [0.333, 9.646, 14.566], [0.178, 0.414, 18.139], [3.635, 6.221, 11.743], [9.917, 7.98, 11.068], [3.673, 6.884, 19.378], [4.803, 2.349, 13.278], [7.738, 2.757, 17.867], [1.916, 1.689, 11.166], [8.881, 4.115, 17.229], [9.465, 7.836, 13.683], [5.373, 2.676, 19.614], [7.346, 10.0, 17.733], [10.077, 5.696, 12.412], [8.921, 7.832, 19.362], [8.936, 5.441, 20.324]]}, "structure_after_r2SCAN": {"cell_angstrom": [10.5, 10.5, 29.0], "elements": "O Si O Si O O Si Si O Si O Si O O O O Si O O O O Si Si O O O Si O O O O O Si O O O O Si O O O O Si O O Si Si Si O O O Si O O Si O O O O O O Si Si O O O O O Si Si Si Si O O O O O Hf O Hf O Hf O O O O Hf O O O Hf O O O Hf Hf O O O O O Hf O O O Hf O O O O O Hf Hf Hf Hf Hf Hf O O Hf O O O O Hf Hf O Hf O O Hf O Hf O O O O Hf Hf Hf O O O O O Sr Sr Sr O Sr Sr Sr Te O O Te O O O O O O", "tags": "110001111000001110101000011001101010100010010100000011001001111111111100121211121111221212211211111221221222122112122122212212122222111122121211111111111111111111", "positions_angstrom": [[2.107, 9.904, 12.521], [7.353, 3.871, 10.43], [5.775, 4.204, 5.379], [0.482, 7.724, 6.023], [7.397, 4.171, 7.389], [3.14, 3.532, 9.666], [6.993, 10.326, 11.298], [3.923, 9.953, 12.252], [10.319, 5.278, 17.55], [7.151, 4.893, 5.942], [1.87, 5.605, 8.258], [2.647, 4.184, 8.268], [4.549, 8.046, 6.28], [10.038, 4.964, 7.254], [6.793, 2.679, 9.472], [6.548, 5.203, 10.147], [6.215, 6.714, 9.715], [0.224, 9.252, 5.478], [7.642, 7.606, 9.491], [6.677, 8.81, 7.393], [7.278, 3.719, 12.056], [1.114, 0.074, 5.931], [10.056, 5.0, 5.623], [2.691, 8.866, 8.184], [0.391, 0.531, 7.299], [9.977, 2.904, 11.762], [2.359, 3.166, 11.012], [0.072, 7.45, 7.598], [1.223, 1.496, 5.15], [10.277, 5.871, 9.784], [10.308, 0.359, 12.005], [8.544, 4.627, 5.118], [2.505, 8.836, 9.795], [0.797, 4.043, 5.142], [5.541, 10.53, 12.007], [3.434, 2.932, 5.434], [6.828, 10.165, 9.674], [5.918, 7.465, 6.912], [4.088, 4.281, 7.533], [10.306, 6.548, 5.14], [3.737, 0.845, 13.358], [8.363, 1.619, 7.484], [0.286, 5.98, 8.279], [8.881, 4.0, 9.98], [2.669, 10.062, 5.984], [9.5, 6.094, 13.639], [9.507, 0.617, 8.107], [7.537, 9.067, 8.739], [5.611, 6.534, 8.204], [2.092, 7.518, 5.971], [8.942, 9.605, 8.211], [4.738, 3.371, 6.337], [7.828, 9.112, 11.886], [9.732, 1.216, 9.624], [7.131, 2.637, 7.874], [1.788, 3.089, 7.396], [7.924, 5.67, 13.887], [5.706, 2.26, 7.107], [6.842, 6.506, 5.975], [6.816, 3.433, 14.71], [3.649, 9.708, 10.615], [9.402, 1.517, 11.199], [6.89, 4.448, 13.47], [5.353, 7.327, 10.896], [3.331, 3.468, 12.293], [2.121, 7.47, 10.494], [1.278, 4.343, 11.054], [1.132, 9.776, 10.048], [1.307, 0.199, 11.366], [10.125, 4.464, 10.959], [1.808, 2.898, 5.758], [3.081, 8.616, 6.618], [2.051, -0.25, 15.727], [1.735, 8.572, 23.442], [10.422, 5.513, 14.826], [5.236, 8.57, 23.438], [3.404, 8.295, 17.306], [-0.139, 6.224, 19.363], [9.013, -0.393, 19.744], [3.486, 2.173, 23.004], [4.065, 2.822, 14.839], [3.466, 1.326, 19.423], [7.301, 4.886, 17.683], [2.924, 2.614, 17.173], [3.488, 3.642, 21.613], [6.988, 3.641, 21.622], [7.046, 6.264, 19.309], [1.744, 6.129, 23.386], [10.425, 8.327, 16.557], [-0.015, 3.645, 21.625], [6.985, 2.168, 23.008], [1.15, 7.614, 18.659], [4.86, 10.124, 15.827], [8.735, 6.128, 23.393], [1.685, 9.444, 17.819], [10.237, 1.312, 19.39], [2.045, 7.443, 14.802], [7.866, 1.197, 11.558], [1.79, -0.295, 19.703], [1.739, 3.321, 23.434], [6.99, 0.916, 21.422], [3.783, 8.396, 15.241], [3.494, 6.17, 21.427], [-0.022, 0.919, 21.427], [1.62, 2.317, 19.44], [5.238, 4.76, 21.91], [-0.017, 8.891, 21.628], [6.988, 6.169, 21.431], [5.178, 7.131, 15.376], [3.484, 8.89, 21.621], [8.734, 3.32, 23.442], [1.487, 3.779, 17.972], [3.464, 1.083, 15.91], [3.487, 7.422, 23.014], [8.965, 9.205, 17.979], [-0.015, 7.424, 23.021], [8.736, 4.76, 21.917], [1.538, 4.974, 19.672], [5.237, 0.876, 23.374], [6.986, 7.421, 23.018], [3.484, 0.916, 21.422], [3.472, 0.219, 17.785], [6.988, 8.888, 21.623], [5.237, 6.126, 23.387], [0.942, 6.558, 16.201], [-0.016, 2.172, 23.012], [10.198, 2.791, 17.597], [5.237, 10.004, 21.904], [-0.012, 6.171, 21.436], [8.734, 8.572, 23.446], [1.734, 10.008, 21.91], [5.233, 3.318, 23.434], [5.273, 9.373, 17.92], [4.19, 8.64, 13.196], [4.966, -0.392, 19.723], [5.625, 4.842, 19.739], [1.734, 0.88, 23.378], [8.734, 10.008, 21.911], [6.92, 3.1, 19.337], [1.739, 4.761, 21.912], [5.421, 5.128, 13.296], [8.732, 0.878, 23.385], [2.426, 5.369, 16.986], [5.691, 7.524, 18.64], [8.668, 2.345, 19.836], [6.502, 7.668, 13.231], [4.925, 4.826, 15.944], [0.274, 9.512, 14.326], [-0.034, 0.122, 17.698], [3.451, 6.29, 12.026], [9.884, 7.956, 10.948], [3.44, 6.546, 19.048], [4.77, 2.455, 13.155], [7.516, 2.42, 17.434], [1.936, 1.631, 11.008], [8.651, 3.73, 16.738], [9.567, 7.676, 13.482], [5.178, 2.258, 19.185], [7.19, 9.61, 17.379], [9.79, 5.519, 12.156], [8.722, 7.427, 18.894], [8.68, 5.012, 19.859]]}, "run_times": ["melt and quench of 2 cells with the learned potential PET-MAD, 64 runs (162 atoms): 2,706 to 5,179 s each on 4 vCPUs (AMD EPYC, Intel Xeon).", "r²SCAN relaxation, 128 runs (162 atoms): 121 to 1,333 s each on 16 vCPUs (AMD EPYC, Intel Xeon).", "HSE06 single point, 4 runs (162 atoms): 609 to 1,243 s each on 16 vCPUs (AMD EPYC, Intel Xeon)."]}